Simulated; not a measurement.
{"formula": "Cs3GeCl7", "space_group": "P4/mbm", "property": "effective masses", "method": {"name": "r²SCAN+rVV10 without spin–orbit coupling or phonons, as the bare bands' conductivity masses, averaged over each edge's carriers at 300 K", "program": "The DFT code and BoltzTraP2 26.3.1", "known_error": "We have no test on bands as narrow as its holes', whose masses depend strongly on the functional, and whose real carriers often hop as small polarons, while in our tests the electrons' masses of 12 semiconductors were 8% off HSE06's."}, "notes": ["A carrier's mass is the harmonic mean over directions.", "The distance to the next band is the least at one k-point, among the states within 0.1 eV of the edge.", "Spin–orbit coupling splits a degenerate valence top, and can make the holes' density-of-states mass lighter.", "The remaining notes are on the crystal's structure and ground state.", "The gap of a halide in r²SCAN+rVV10 is typically 25 to 35% too narrow, by our tests."], "structure": {"cell": {"a": 9.81, "c": 7.16}, "sites": [["Cs", "2a", 0, 0, 0], ["Cs", "4h", 0.1793, 0.6793, 0.5], ["Ge", "2d", 0, 0.5, 0], ["Cl", "2b", 0, 0, 0.5], ["Cl", "4g", 0.1645, 0.6645, 0], ["Cl", "8k", 0.3823, 0.8823, 0.2289]], "relaxed_in": "r²SCAN+rVV10", "starting_structure": "a calculated one from the Alexandria database"}, "values": {"electron_mass_mₑ": 2.6, "electron_masses_by_direction_mₑ": {"in the ab plane": 4.8, "along c": 1.4}, "electron_density_of_states_mass_mₑ": 2.7, "effective_density_of_conduction_states_at_300_K_per_cm3": 1.1e+20, "conduction_bottom_at": "Γ", "distance_to_the_next_conduction_band_eV": 0.0, "hole_mass_mₑ": 4.2, "hole_masses_by_direction_mₑ": {"in the ab plane": 4.9, "along c": 3.3}, "hole_density_of_states_mass_mₑ": 20, "effective_density_of_valence_states_at_300_K_per_cm3": 2.3e+21, "valence_top_at": "Γ", "distance_to_the_next_valence_band_eV": 0.0}, "ground_state": {"method": "r²SCAN+rVV10", "program": "dft", "energy_above_hull_meV_per_atom": 33, "magnetic_order": "none"}, "notes_on_the_results": {"notes": ["Three bands meet at the valence top, to within 5 meV."]}, "run_times": {"this_property": ["r²SCAN+rVV10 single point with band energies, 6 runs (22 atoms, 16 k-points): from 10 s (bands at 19 k-points) to 92 s (bands at 320 k-points) on 16 vCPUs, summing to 5.1 min.", "r²SCAN+rVV10 single point with band energies (22 atoms, 16 k-points, bands at 1 k-point): 31 s on 4 vCPUs (Intel Xeon).", "BoltzTraP2, band interpolation and Boltzmann transport (22 atoms, 10 bands, 341 irreducible k-points): 8 s on 4 vCPUs (AMD EPYC).", "Together these used 85 vCPU-minutes."]}}